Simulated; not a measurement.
{"material": "CoSi₂ on BAs(001)", "family": "semiconductors under one contact", "design": {"semiconductor": "BAs", "face": "(001)", "contact": "CoSi2"}, "name": "CoSi₂ on BAs(001)", "semiconductor": "BAs", "semiconductor_face": "(001)", "contact": "CoSi2", "contact_structure": "fluorite type", "contact_space_group": "Fm-3m", "spin": "none, so any magnetic order is left out", "terminating_element": null, "segregated_element": null, "method": "Periodic cells of alternating semiconductor and contact, each with two interfaces and its own orientation of the contact, which takes the strain. The learned potential PET-MAD chose each cell's endings and arrangement. Our DFT code then relaxed all but the semiconductor's middle in r²SCAN (PAW, 480 eV). A barrier joins r²SCAN's Fermi level to the bulk's HSE06 band edges through the electrostatic potential in that middle, with spin–orbit coupling in the valence edge. It and the interface energy are means of the cell's two interfaces. The interface energy is against the bulk semiconductor and the strained contact, whose strain energy is the learned potential's, at the chemical potentials given, which are in the middle of any range that is left free, and against the pure element for any added atoms. That with no reservoir has each cell at the potentials that favour it least, of those that the two crystals allow. A relaxation has settled once its forces are under 0.12 eV/Å and the next step promises under 0.03 eV, or once they are under 0.35 eV/Å and two steps have gained under 0.03 eV.", "check_against_measurements": {"summary": "The calculated electron barriers were compared with 84 published values, for cleanly laid metals and a few silicides on 16 semiconductors, and their difference between two semiconductors under one contact was 0.42 eV off (root mean square), or 0.38 eV without two partly finished cases. Diamond, SiC, GaN and ZnO were then set aside, as their barriers had been 0.6 to 1.2 eV off in separate checks of changing the contact, and on the other eleven it was 0.30 eV off, against 0.58 eV for predicting none, with barriers that were 0.16 eV too low on average, and nearly 0.4 eV on ZnS, ZnTe and CdTe. The difference between two contacts on one III–V crystal was worse than predicting none, and so was that between two nitrides or other such compounds on Si or Ge. On Ge, counting a later comparison, six of the seven contacts that were calculated under 0.35 eV measure 0.49 to 0.60. The ordered alloys, InAs, GaSb, AlSb, AlP, BP, BAs, BeTe, CdSe, the polar faces of CdS, compound contacts on any of these but Si and Ge, hole barriers, interface energies and the effect of changing the face are unchecked.", "properties": {"electron barrier": {"bar": "missed, with an error in a change of 0.42 eV, against a bar of 0.40 and 1.50 for predicting no change, once two partly finished cases are counted", "least_change_taken_as_resolved": "0.45 eV"}}, "failed": {"a barrier's change between two contacts on one III–V crystal": "an error in a change of 0.22 eV, against a bar of 0.40 and 0.17 for predicting no change", "a barrier's change between two nitrides or other such compounds on Si or Ge": "an error in a change of 0.36 eV, against a bar of 0.40 and 0.26 for predicting no change"}}, "notes": ["with one cell, the barrier is that of the arrangement found, and another search could give a different one", "arsenic's chemical potential is against its layers as r²SCAN relaxed them, which lie much further apart than in grey arsenic", "every interface is clean and at 0 K; the search lets the outer 3 to 4 Å of each crystal mix, which for a reactive metal can take up most or all of the contact, as that may be only 11 Å thick", "the search is short and can miss the lowest arrangement, and the barriers have no image lowering or band bending", "the k-mesh is shifted to leave out the zone's centre, so states at a band's very edge aren't sampled; a negative barrier means that the Fermi level lies in the band, and its size is rough", "VASP supplied the band edges' small steps from the k-mesh to the true extrema, and the spin–orbit shift"], "caution": "Some of these results are doubtful; see the notes after them.", "electron_barrier_eV": 1.62, "hole_barrier_eV": 0.14, "hse06_band_gap_eV": 1.76, "interface_energy_J_per_m2": 1.62, "interface_energy_with_no_reservoir_J_per_m2": 2.04, "values_are": "means over the cells", "cells_without_a_result": 0, "barrier_standard_error_eV": 0.14, "barrier_standard_error_is": "from the 0.14 eV by which such a contact's cells usually scatter", "chemical_potentials_against_the_elements_eV": {"B": -0.1, "As": -0.1, "Co": -0.62, "Si": -0.31}, "cells": [{"contact_face": "(100)", "contact_strains_percent": [0.7, 0.7], "area_angstrom2": 57.3, "formula": "As55B50Co24Si40", "electron_barrier_eV": 1.62, "hole_barrier_eV": 0.14, "interface_energy_J_per_m2": 1.62, "k_mesh": [4, 4, 1], "largest_force_eV_per_angstrom": 0.113, "relaxation_settled": true, "thickest_mixed_layer_angstrom": 0.0, "contact_atoms": 64, "contact_atoms_over_3.6_angstrom_from_the_semiconductors": 40, "structure_from_the_learned_potential": {"lattice_angstrom": [[3.384, 6.769, 0.0], [-6.769, 3.384, 0.0], [0.837, -2.554, 39.8]], "species": ["Co", "Co", "Co", "Co", "Si", "Si", "Si", "Si", "Si", "Si", "Si", "Si", "Co", "Co", "Co", "Co", "As", "As", "As", "As", "As", "B", "B", "B", "B", "B", "As", "As", "As", "As", "As", "B", "B", "B", "B", "B", "As", "As", "As", "As", "As", "B", "B", "B", "B", "B", "As", "As", "As", "As", "As", "B", "B", "B", "B", "B", "As", "As", "As", "As", "As", "B", "B", "B", "B", "B", "As", "As", "As", "As", "As", "B", "B", "B", "B", "B", "As", "As", "As", "As", "As", "B", "B", "B", "B", "B", "As", "As", "As", "As", "As", "B", "B", "B", "B", "B", "As", "As", "As", "As", "As", "B", "B", "B", "B", "B", "As", "As", "As", "As", "As", "B", "B", "B", "B", "B", "As", "As", "As", "As", "As", "Co", "Co", "Co", "Co", "Si", "Si", "Si", "Si", "Si", "Si", "Si", "Si", "Co", "Co", "Co", "Co", "Si", "Si", "Si", "Si", "Si", "Si", "Si", "Si", "Co", "Co", "Co", "Co", "Si", "Si", "Si", "Si", "Si", "Si", "Si", "Si", "Co", "Co", "Co", "Co", "Si", "Si", "Si", "Si", "Si", "Si", "Si", "Si"], "cartesian_positions_angstrom": [[-3.377, 6.771, -15.566], [-1.688, 1.692, -15.486], [-5.069, 3.387, -15.096], [0.004, 5.076, -15.077], [-1.68, 6.357, -14.146], [1.694, 3.801, -14.148], [-3.764, 5.066, -14.131], [-2.991, 8.476, -14.131], [-0.568, 3.046, -14.075], [0.582, 7.109, -14.07], [-0.305, 0.608, -14.041], [-3.066, 2.779, -14.035], [-1.853, 4.464, -13.026], [1.871, 5.692, -13.023], [-1.191, 8.282, -13.006], [-5.568, 5.26, -13.009], [-5.074, 3.387, -11.473], [1.675, 3.6, -11.467], [-1.669, 6.562, -11.465], [-1.706, 3.052, -11.236], [1.708, 7.107, -11.236], [-3.383, 6.772, -10.264], [-6.703, 3.423, -10.152], [-3.45, 3.35, -10.151], [-0.033, 6.775, -10.149], [0.035, 3.385, -10.15], [-3.388, 5.084, -9.018], [-3.376, 8.46, -9.018], [0.002, 5.08, -8.975], [0.077, 1.704, -8.944], [-0.074, 8.455, -8.942], [-1.692, 1.694, -7.801], [-1.703, 5.089, -7.793], [1.706, 5.069, -7.793], [-5.04, 5.083, -7.749], [-1.728, 8.46, -7.748], [-1.697, 3.389, -6.597], [1.7, 6.769, -6.597], [-5.062, 6.776, -6.574], [-1.705, 6.767, -6.574], [-5.076, 3.388, -6.567], [0.003, 6.767, -5.394], [-3.381, 3.38, -5.381], [-3.384, 6.77, -5.37], [-6.772, 3.392, -5.381], [-0.001, 3.389, -5.394], [-3.381, 1.689, -4.19], [-3.384, 5.075, -4.184], [-3.383, 8.466, -4.184], [-0.002, 1.699, -4.19], [0.001, 5.079, -4.192], [1.692, 5.077, -2.992], [-1.692, 1.692, -2.992], [-1.692, 5.077, -2.992], [-1.692, 8.461, -2.992], [-5.077, 5.077, -2.992], [1.692, 6.769, -1.795], [-1.692, 3.384, -1.795], [-1.692, 6.769, -1.795], [-5.077, 3.384, -1.795], [1.692, 3.384, -1.795], [-3.384, 6.769, -0.598], [-6.769, 3.384, -0.598], [0.0, 3.384, -0.598], [0.0, 6.769, -0.598], [-3.384, 3.384, -0.598], [-3.384, 8.461, 0.598], [0.0, 1.692, 0.598], [0.0, 5.077, 0.598], [-3.384, 1.692, 0.598], [-3.384, 5.077, 0.598], [-1.692, 5.077, 1.795], [-1.692, 8.461, 1.795], [-5.077, 5.077, 1.795], [1.692, 5.077, 1.795], [-1.692, 1.692, 1.795], [-1.692, 6.769, 2.992], [-5.077, 3.384, 2.992], [-5.077, 6.769, 2.992], [1.692, 6.769, 2.992], [-1.692, 3.384, 2.992], [-0.0, 3.384, 4.188], [-0.001, 6.767, 4.188], [-3.386, 3.383, 4.188], [-3.385, 6.767, 4.187], [-3.384, 10.152, 4.188], [-0.0, 5.076, 5.389], [-3.388, 1.691, 5.381], [-3.381, 5.078, 5.385], [-3.389, 8.457, 5.385], [0.003, 1.691, 5.381], [-1.693, 1.69, 6.565], [-1.699, 8.456, 6.578], [-5.072, 5.077, 6.578], [-1.691, 5.076, 6.589], [1.69, 5.072, 6.589], [-5.077, 3.382, 7.763], [1.686, 6.78, 7.769], [-1.687, 3.368, 7.768], [-1.69, 6.773, 7.791], [-5.081, 6.761, 7.791], [-3.381, 3.344, 8.944], [-0.006, 0.032, 8.944], [0.008, 6.776, 8.988], [-0.011, 3.369, 8.989], [-3.386, 6.765, 8.995], [-3.378, 4.998, 10.138], [-3.394, 8.532, 10.138], [-0.002, 5.073, 10.17], [-3.382, 1.694, 10.213], [-0.007, 1.683, 10.214], [1.694, 5.106, 11.344], [-1.699, 5.039, 11.346], [-5.043, 5.007, 11.349], [-1.731, 8.52, 11.35], [-1.696, 1.688, 11.461], [-4.747, 6.75, 12.43], [-2.035, 6.778, 12.43], [-1.48, 3.402, 12.66], [1.473, 6.744, 12.66], [-5.083, 3.379, 12.671], [-3.206, 3.875, 14.202], [-3.575, 9.652, 14.203], [-0.621, 6.931, 14.22], [0.608, 3.21, 14.221], [-2.302, 8.145, 15.233], [-4.477, 5.384, 15.234], [2.026, 4.498, 15.266], [-2.04, 5.646, 15.268], [-3.403, 2.072, 15.324], [0.006, 1.301, 15.329], [-1.285, 3.384, 15.342], [1.271, 6.758, 15.346], [-0.007, 5.07, 16.275], [-5.081, 3.377, 16.292], [-3.391, 6.764, 16.681], [-1.699, 1.688, 16.762], [-2.519, 8.498, 17.854], [0.8, 6.691, 17.888], [-4.256, 5.029, 17.853], [-0.809, 3.45, 17.888], [1.647, 4.25, 17.858], [-1.659, 5.89, 17.86], [0.071, 0.812, 17.888], [-3.467, 2.562, 17.886], [-2.544, 4.22, 19.165], [0.85, 2.536, 19.17], [-0.86, 7.6, 19.17], [2.534, 5.915, 19.159], [-1.705, 5.913, 20.5], [1.694, 4.231, 20.499], [-3.384, 2.525, 20.498], [0.001, 0.836, 20.497], [-4.231, 5.072, 20.496], [-0.851, 3.374, 20.498], [-2.549, 8.45, 20.498], [0.846, 6.757, 20.5], [-1.691, 1.671, 21.83], [-5.08, 3.372, 21.827], [-0.007, 5.066, 21.828], [-3.395, 6.766, 21.836], [-0.776, 3.331, 23.109], [-4.305, 5.102, 23.11], [0.801, 6.777, 23.143], [-2.495, 8.431, 23.142], [-3.419, 2.453, 23.108], [0.023, 0.87, 23.136], [-1.663, 5.987, 23.111], [1.659, 4.178, 23.138]]}, "structure_relaxed_in_r2scan": {"lattice_angstrom": [[3.384, 6.769, 0.0], [-6.769, 3.384, 0.0], [0.835, -2.544, 39.866]], "species": ["Co", "Co", "Co", "Co", "Si", "Si", "Si", "Si", "Si", "Si", "Si", "Si", "Co", "Co", "Co", "Co", "As", "As", "As", "As", "As", "B", "B", "B", "B", "B", "As", "As", "As", "As", "As", "B", "B", "B", "B", "B", "As", "As", "As", "As", "As", "B", "B", "B", "B", "B", "As", "As", "As", "As", "As", "B", "B", "B", "B", "B", "As", "As", "As", "As", "As", "B", "B", "B", "B", "B", "As", "As", "As", "As", "As", "B", "B", "B", "B", "B", "As", "As", "As", "As", "As", "B", "B", "B", "B", "B", "As", "As", "As", "As", "As", "B", "B", "B", "B", "B", "As", "As", "As", "As", "As", "B", "B", "B", "B", "B", "As", "As", "As", "As", "As", "B", "B", "B", "B", "B", "As", "As", "As", "As", "As", "Co", "Co", "Co", "Co", "Si", "Si", "Si", "Si", "Si", "Si", "Si", "Si", "Co", "Co", "Co", "Co", "Si", "Si", "Si", "Si", "Si", "Si", "Si", "Si", "Co", "Co", "Co", "Co", "Si", "Si", "Si", "Si", "Si", "Si", "Si", "Si", "Co", "Co", "Co", "Co", "Si", "Si", "Si", "Si", "Si", "Si", "Si", "Si"], "cartesian_positions_angstrom": [[-3.385, 6.768, -15.557], [-1.685, 1.696, -15.417], [-5.071, 3.382, -15.149], [-0.001, 5.079, -15.097], [-1.676, 6.34, -14.142], [1.682, 3.821, -14.14], [-3.79, 5.052, -14.182], [-2.973, 8.486, -14.182], [-0.58, 3.08, -14.045], [0.591, 7.076, -14.045], [-0.263, 0.618, -14.063], [-3.11, 2.767, -14.062], [-1.926, 4.463, -13.008], [1.939, 5.695, -13.005], [-1.22, 8.281, -12.97], [-5.542, 5.261, -12.967], [-5.076, 3.384, -11.466], [1.679, 3.609, -11.443], [-1.674, 6.551, -11.443], [-1.703, 3.042, -11.228], [1.706, 7.115, -11.226], [-3.383, 6.771, -10.259], [-6.702, 3.419, -10.154], [-3.449, 3.353, -10.155], [-0.029, 6.776, -10.154], [0.032, 3.38, -10.154], [-3.385, 5.082, -9.011], [-3.381, 8.458, -9.01], [0.002, 5.078, -8.971], [0.079, 1.7, -8.937], [-0.076, 8.456, -8.937], [-1.691, 1.693, -7.799], [-1.702, 5.088, -7.789], [1.704, 5.068, -7.789], [-5.036, 5.081, -7.746], [-1.73, 8.46, -7.746], [-1.696, 3.387, -6.596], [1.698, 6.769, -6.596], [-5.062, 6.775, -6.572], [-1.705, 6.765, -6.572], [-5.076, 3.386, -6.566], [0.002, 6.769, -5.392], [-3.381, 3.38, -5.381], [-3.384, 6.77, -5.368], [-6.771, 3.39, -5.381], [-0.001, 3.386, -5.392], [-3.381, 1.689, -4.188], [-3.385, 5.074, -4.184], [-3.384, 8.465, -4.184], [-0.003, 1.696, -4.189], [0.0, 5.077, -4.193], [1.692, 5.077, -2.992], [-1.692, 1.692, -2.992], [-1.692, 5.077, -2.992], [-1.692, 8.461, -2.992], [-5.077, 5.077, -2.992], [1.692, 6.769, -1.795], [-1.692, 3.384, -1.795], [-1.692, 6.769, -1.795], [-5.077, 3.384, -1.795], [1.692, 3.384, -1.795], [-3.384, 6.769, -0.598], [-6.769, 3.384, -0.598], [0.0, 3.384, -0.598], [0.0, 6.769, -0.598], [-3.384, 3.384, -0.598], [-3.384, 8.461, 0.598], [0.0, 1.692, 0.598], [0.0, 5.077, 0.598], [-3.384, 1.692, 0.598], [-3.384, 5.077, 0.598], [-1.692, 5.077, 1.795], [-1.692, 8.461, 1.795], [-5.077, 5.077, 1.795], [1.692, 5.077, 1.795], [-1.692, 1.692, 1.795], [-1.692, 6.769, 2.992], [-5.077, 3.384, 2.992], [-5.077, 6.769, 2.992], [1.692, 6.769, 2.992], [-1.692, 3.384, 2.992], [0.0, 3.384, 4.187], [-0.0, 6.768, 4.187], [-3.386, 3.387, 4.186], [-3.385, 6.768, 4.185], [-3.384, 10.15, 4.186], [-0.0, 5.076, 5.387], [-3.389, 1.693, 5.377], [-3.381, 5.08, 5.383], [-3.389, 8.456, 5.383], [0.004, 1.689, 5.377], [-1.693, 1.691, 6.559], [-1.698, 8.457, 6.574], [-5.072, 5.079, 6.574], [-1.692, 5.076, 6.585], [1.691, 5.075, 6.585], [-5.078, 3.383, 7.756], [1.686, 6.782, 7.763], [-1.688, 3.368, 7.763], [-1.691, 6.772, 7.787], [-5.079, 6.763, 7.788], [-3.382, 3.342, 8.935], [-0.003, 0.038, 8.934], [0.009, 6.778, 8.979], [-0.012, 3.372, 8.98], [-3.385, 6.767, 8.988], [-3.378, 4.997, 10.125], [-3.393, 8.538, 10.124], [-0.002, 5.074, 10.16], [-3.383, 1.692, 10.199], [-0.004, 1.687, 10.199], [1.698, 5.106, 11.339], [-1.7, 5.043, 11.341], [-5.044, 5.008, 11.341], [-1.727, 8.524, 11.34], [-1.694, 1.689, 11.444], [-4.732, 6.756, 12.41], [-2.04, 6.779, 12.412], [-1.47, 3.396, 12.626], [1.466, 6.751, 12.626], [-5.079, 3.38, 12.652], [-3.203, 3.849, 14.146], [-3.57, 9.673, 14.147], [-0.618, 6.998, 14.188], [0.611, 3.134, 14.18], [-2.312, 8.182, 15.241], [-4.465, 5.337, 15.24], [1.992, 4.481, 15.22], [-2.006, 5.653, 15.22], [-3.41, 2.093, 15.358], [0.022, 1.275, 15.359], [-1.26, 3.39, 15.318], [1.26, 6.748, 15.317], [-0.006, 5.075, 16.271], [-5.079, 3.374, 16.324], [-3.392, 6.76, 16.596], [-1.692, 1.685, 16.733], [-2.536, 8.484, 17.829], [0.805, 6.686, 17.866], [-4.244, 5.033, 17.829], [-0.816, 3.46, 17.865], [1.657, 4.243, 17.834], [-1.672, 5.902, 17.84], [0.073, 0.804, 17.878], [-3.458, 2.56, 17.883], [-2.534, 4.235, 19.176], [0.853, 2.531, 19.169], [-0.862, 7.608, 19.174], [2.526, 5.906, 19.169], [-1.697, 5.918, 20.527], [1.687, 4.222, 20.519], [-3.395, 2.533, 20.518], [-0.003, 0.839, 20.511], [-4.234, 5.069, 20.516], [-0.843, 3.374, 20.519], [-2.547, 8.46, 20.519], [0.836, 6.756, 20.52], [-1.701, 1.675, 21.859], [-5.094, 3.386, 21.869], [0.007, 5.063, 21.867], [-3.388, 6.768, 21.87], [-0.779, 3.344, 23.168], [-4.323, 5.11, 23.176], [0.812, 6.769, 23.206], [-2.516, 8.446, 23.212], [-3.42, 2.455, 23.155], [0.003, 0.866, 23.195], [-1.663, 5.987, 23.157], [1.672, 4.202, 23.201]]}}], "notes_on_the_results": {"notes": ["in cell 1 the two interfaces together are rich in the semiconductor's anions, as the search could choose among a face's endings and add atoms; a real contact with fewer to draw on could have another barrier", "at hole barriers under 0.23 eV the Fermi level is inside r²SCAN's own valence band, whose holes may hold the barrier up", "the search could add or remove atoms at the chemical potentials given, as if from a reservoir, and the interface energy includes what that gained; had the two crystals been their only source, with pure elements left over, the same cells would give 2.04 J/m², or less if those elements reacted in turn"]}, "run_times": ["structure search with the learned potential PET-MAD (169 atoms): 1,022 s on 16 vCPUs (AMD EPYC).", "r²SCAN relaxation in our DFT code (169 atoms): 597 s on 16 vCPUs (Intel Xeon).", "r²SCAN single point in our DFT code (169 atoms): 1,278 s on 16 vCPUs (AMD EPYC)."]}